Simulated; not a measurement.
{"subject": "Diffusion of Zn in place of Ru, with one Ru vacancy, along the Σ5 (310)[001] symmetric tilt boundary of RuAl (CsCl type)", "series": ["Vacancies, alone or with a guest, diffusing along the Σ5 (310)[001] symmetric tilt boundary of RuAl (CsCl type), in which the moving element changes", "Diffusion of Zn in place of Ru, with one Ru vacancy, along grain boundaries of RuAl (CsCl type), in which the boundary changes"], "method": "Plane-wave PAW r²SCAN, at a cutoff of 450 eV, with no spin–orbit coupling, zero-point energy, tunnelling or entropy. The periodic cell has 156 sites and one defect, 8.9 Å from its images. Its size is fixed, as are the atoms at its second boundary, 12.5 Å away. The perfect crystal's cell has 128 sites, and meshes that are about as dense. A learned potential proposed the defect's forms and the hops between them, some of several atoms at once, within about 4.5 Å of the boundary. An optimiser of ours then relaxed on r²SCAN's forces the forms that might be lowest, and the forms and saddles of the lowest routes, aiming at 0.03 eV/Å, on 4 k-points and with a Gaussian smearing of 0.25 eV. Those runs had no spin. It passed by those of the host's hops that the potential, corrected by the case's DFT results, put about 0.3 eV or more under their route's top. Hops in which atoms pass from site to site in a ring round the cell, or that take an antisite about half its width from the rest of the defect, were left out. Each relaxed hop was traced from end to end, in steps that move no atom by more than about 1 Å, so a short one may have no points but its ends and its top. No frequencies were calculated. Each energy is a single point on 26 k-points, with a search for lower electronic states, extrapolated from a smearing of 0.15 eV. There the program solves a few k-points and interpolates to the rest, and the search's trials take a coarser mesh. The other methods are such single points on r²SCAN's deciding structures, on 26 k-points, scaled to their own volume of RuAl: PBEsol (360 eV, lengths × 0.9975) and RPBE (360 eV, lengths × 1.0131). Lengths, charges and moments are r²SCAN's. A route is a chain of hops that carries Zn on without end, at least partly along the named direction, and its migration barrier is its highest point over that defect's lowest form. A guest and its vacancy or extra atom travel together, within about half the cell's width, so routes on which they part are left out. Of the host's atoms only Ru was sent from site to site, so forms and routes with antisites weren't sought, though any that turned up count. They could raise or lower the barrier. Each migration barrier counts from the lowest state in its own cell, so where the boundary binds the mover it can have a higher one than the crystal and still carry more.", "known_errors": "In random cases without a gap, a second search, twice as hard and on another potential, changed the easiest direction's value by 0.03 eV on average (2% of the mean value), and by over 0.1 eV in 4 of 32, and the other direction's by 0.02 eV on average (1% of the mean value), and by over 0.1 eV in 3 of 32. In tests, mostly of metals' grain boundaries, a new search in a cell of about twice the area changed the easiest direction's value by 0.15 eV on average (8% of the mean value), and by over 0.1 eV in 7 of 12, and the other direction's by 0.13 eV on average (6% of the mean value), and by over 0.1 eV in 3 of 11. One ordered boundary or interface at 0 K isn't a real one, which is more disordered and has many routes. ", "lab_check": "Too few measurements could be compared to pass or fail our migration barriers in conducting compounds. The mean error of r²SCAN was 1.56 eV for 3 loosely measured activation energies of guests in films of TiN (205% of their size, with all of ours too high). Such measurements disagree widely, and a film may have open gaps between its grains.", "clean_boundary": {"method": "r²SCAN", "crystal": "CsCl type", "sigma": 5, "disorientation_deg": 36.87, "energy_J_m2": 1.424, "excess_volume_A": 0.25, "work_of_separation_J_m2": 3.66, "roomiest_hole_radius_A": 2.05, "roomiest_hole_radius_in_the_bulk_A": 1.67, "repeat_in_coincidence_cells": 1, "found_by": "A search of 759 trials on interatomic potentials, ranked by the learned PET-MAD, varied the grains' slide, the boundary's number of atoms and its repeat, at the crystal's composition. r²SCAN relaxed the lowest candidates, and this is the lowest of those that ended soundly, or the simplest that ties with it."}, "doubts": ["Some of these results are doubtful; see the notes after them."], "in_the_perfect_crystal": [{"defect": "Zn in place of Ru, with one Ru vacancy", "searched": {"PET-MAD": {"starts": 20, "forms": 5, "paths": 9}, "r²SCAN": {"forms": 6, "paths": 5}}, "forms": [{"form": "A", "Zn": {"neighbours_A": {"Al": [2.69, 2.69, 2.69, 2.69, 2.69, 2.69, 2.69, 2.69], "Ru": [2.9, 2.9, 2.91, 2.91, 2.91, 2.91]}, "next_atom_beyond_those_A": 4.22, "Voronoi_volume_A3": 14.2, "from_the_nearest_Ru_site_A": 0.0, "Bader_charge_e": -0.32}, "emptiest_Ru_site_before_it_was_emptied": {"neighbours_A": {"Al": [2.58, 2.58, 2.58, 2.58, 2.58, 2.58, 2.58, 2.58], "Ru": [2.98, 2.98, 2.98, 2.98, 2.98, 2.98]}, "next_atom_beyond_those_A": 4.22, "Voronoi_volume_A3": 13.3}, "nearest_atom_to_that_site_now_A": 2.57, "Zn_to_that_A": 5.97, "over_the_lowest_form_eV": {"r²SCAN": 0.0}}, {"form": "B", "Zn": {"neighbours_A": {"Al": [2.65, 2.65, 2.65, 2.65, 2.74, 2.74, 2.74, 2.74], "Ru": [2.83, 2.88, 2.88, 2.88, 2.88]}, "next_atom_beyond_those_A": 4.15, "Voronoi_volume_A3": 14.5, "from_the_nearest_Ru_site_A": 0.1, "Bader_charge_e": -0.42}, "emptiest_Ru_site_before_it_was_emptied": {"neighbours_A": {"Al": [2.58, 2.58, 2.58, 2.58, 2.58, 2.58, 2.58, 2.58], "Ru": [2.98, 2.98, 2.98, 2.98, 2.98, 2.98]}, "next_atom_beyond_those_A": 4.22, "Voronoi_volume_A3": 13.3}, "nearest_atom_to_that_site_now_A": 2.6, "Zn_to_that_A": 3.08, "over_the_lowest_form_eV": {"r²SCAN": 0.0}}, {"form": "C", "Zn": {"neighbours_A": {"Al": [2.69, 2.69, 2.69, 2.69, 2.69, 2.69, 2.7, 2.7], "Ru": [2.89, 2.89, 2.91, 2.91, 2.92, 2.92]}, "next_atom_beyond_those_A": 4.21, "Voronoi_volume_A3": 14.2, "from_the_nearest_Ru_site_A": 0.01, "Bader_charge_e": -0.38}, "emptiest_Ru_site_before_it_was_emptied": {"neighbours_A": {"Al": [2.58, 2.58, 2.58, 2.58, 2.58, 2.58, 2.58, 2.58], "Ru": [2.98, 2.98, 2.98, 2.98, 2.98, 2.98]}, "next_atom_beyond_those_A": 4.22, "Voronoi_volume_A3": 13.3}, "nearest_atom_to_that_site_now_A": 2.55, "Zn_to_that_A": 4.21, "over_the_lowest_form_eV": {"r²SCAN": 0.14}}], "main_hops": [{"hop": 1, "between_forms": ["B", "B"], "atoms_that_move_A": [["Zn", 3.19]], "Zn_at_the_top": {"neighbours_A": {"Al": [2.42, 2.42, 2.42, 2.42]}, "next_atom_beyond_those_A": 3.27, "Voronoi_volume_A3": 18.4, "Bader_charge_e": -0.61}, "top_over_its_two_ends_eV": {"r²SCAN": [1.88, 1.88]}, "top_over_the_lowest_form_eV": {"r²SCAN": 1.88}}, {"hop": 2, "between_forms": ["one that isn't listed", "C"], "atoms_that_move_A": [["Ru", 2.96]], "Ru_at_the_top": {"neighbours_A": {"Al": [2.38, 2.38, 2.38, 2.38]}, "next_atom_beyond_those_A": 3.28, "Voronoi_volume_A3": 17.6, "Bader_charge_e": -1.58}, "top_over_the_lowest_form_eV": {"r²SCAN": 2.21}}, {"hop": 3, "between_forms": ["B", "C"], "atoms_that_move_A": [["Ru", 2.94]], "Ru_at_the_top": {"neighbours_A": {"Al": [2.37, 2.37, 2.39, 2.39]}, "next_atom_beyond_those_A": 3.24, "Voronoi_volume_A3": 17.7, "Bader_charge_e": -1.62}, "top_over_its_two_ends_eV": {"r²SCAN": [2.31, 2.17]}, "top_over_the_lowest_form_eV": {"r²SCAN": 2.31}}], "lowest_route_in_any_direction": {"hops_in_a_repeat": 9, "repeat_A": 2.98, "highest_hop": 3, "migration_barrier_eV": {"r²SCAN": 2.31, "PBEsol": 2.43, "RPBE": 2.17}}}], "at_the_boundary": [{"defect": "Zn in place of Ru, with one Ru vacancy", "searched": {"PET-MAD": {"starts": 158, "forms": 176, "paths": 619}, "r²SCAN": {"forms": 50, "paths": 32, "further_tops_looked_at": 13}}, "forms": [{"form": "A", "Zn": {"height_A": 0.52, "neighbours_A": {"Ru": [2.41, 2.69, 2.75, 2.84], "Al": [2.63, 2.63, 2.66, 2.66, 3.03, 3.04]}, "next_atom_beyond_those_A": 3.63, "Voronoi_volume_A3": 16.5, "from_the_nearest_Ru_site_A": 1.5, "Bader_charge_e": -0.08}, "emptiest_Ru_site_before_it_was_emptied": {"height_A": 0.3, "neighbours_A": {"Al": [2.41, 2.44, 2.7], "Ru": [2.57, 2.57, 2.77, 2.77, 2.98, 2.98]}, "next_atom_beyond_those_A": 3.18, "Voronoi_volume_A3": 15.1}, "nearest_atom_to_that_site_now_A": 1.51, "Zn_to_that_A": 1.51, "over_the_lowest_form_eV": {"r²SCAN": 0.0}}, {"form": "B", "Zn": {"height_A": 0.35, "neighbours_A": {"Ru": [2.57, 2.61, 2.67], "Al": [2.6, 2.65, 2.72]}, "next_atom_beyond_those_A": 3.01, "Voronoi_volume_A3": 17.5, "from_the_nearest_Ru_site_A": 1.0, "Bader_charge_e": 0.01}, "emptiest_Ru_site_before_it_was_emptied": {"height_A": 1.69, "neighbours_A": {"Al": [2.5, 2.5, 2.54, 2.54, 2.68, 2.68], "Ru": [2.57, 2.57, 2.9, 2.96, 2.98, 2.98, 3.08]}, "next_atom_beyond_those_A": 3.55, "Voronoi_volume_A3": 13.3}, "nearest_atom_to_that_site_now_A": 1.67, "Zn_to_that_A": 1.67, "over_the_lowest_form_eV": {"r²SCAN": 0.19}}, {"form": "C", "Zn": {"height_A": 0.66, "neighbours_A": {"Al": [2.63, 2.64, 2.65, 2.66, 2.82, 2.84], "Ru": [2.73, 2.82, 2.93, 2.97, 3.19]}, "next_atom_beyond_those_A": 3.31, "Voronoi_volume_A3": 16.4, "from_the_nearest_Ru_site_A": 0.17, "Bader_charge_e": -0.17}, "emptiest_Ru_site_before_it_was_emptied": {"height_A": 0.3, "neighbours_A": {"Al": [2.41, 2.44, 2.7], "Ru": [2.57, 2.57, 2.77, 2.77, 2.98, 2.98]}, "next_atom_beyond_those_A": 3.18, "Voronoi_volume_A3": 15.1}, "nearest_atom_to_that_site_now_A": 2.18, "Zn_to_that_A": 2.66, "over_the_lowest_form_eV": {"r²SCAN": 0.81}}, {"form": "D", "Zn": {"height_A": 0.18, "neighbours_A": {"Al": [2.45, 2.63, 2.8, 2.92], "Ru": [2.51, 2.54, 2.76, 2.81]}, "next_atom_beyond_those_A": 3.12, "Voronoi_volume_A3": 16.1, "from_the_nearest_Ru_site_A": 0.24, "Bader_charge_e": 0.05}, "emptiest_Ru_site_before_it_was_emptied": {"height_A": 2.33, "neighbours_A": {"Al": [2.45, 2.45, 2.46, 2.46, 2.55, 2.55, 2.63, 2.63]}, "next_atom_beyond_those_A": 2.91, "Voronoi_volume_A3": 12.7}, "nearest_atom_to_that_site_now_A": 2.26, "Zn_to_that_A": 4.51, "over_the_lowest_form_eV": {"r²SCAN": 0.82}}, {"form": "E", "Zn": {"height_A": 1.96, "neighbours_A": {"Ru": [2.41, 2.59, 2.87, 2.97, 2.98], "Al": [2.53, 2.55, 2.57, 2.58, 2.63, 2.66]}, "next_atom_beyond_those_A": 3.36, "Voronoi_volume_A3": 13.7, "from_the_nearest_Ru_site_A": 0.29}, "emptiest_Ru_site_before_it_was_emptied": {"height_A": 0.3, "neighbours_A": {"Al": [2.41, 2.44, 2.7], "Ru": [2.57, 2.57, 2.77, 2.77, 2.98, 2.98]}, "next_atom_beyond_those_A": 3.18, "Voronoi_volume_A3": 15.1}, "nearest_atom_to_that_site_now_A": 1.64, "Zn_to_that_A": 5.02, "host_atoms_well_off_their_sites": 2, "over_the_lowest_form_eV": {"r²SCAN": 0.91}}, {"form": "F", "Zn": {"height_A": 0.13, "neighbours_A": {"Al": [2.42, 2.63, 2.72, 2.89], "Ru": [2.5, 2.52, 2.8, 2.9]}, "next_atom_beyond_those_A": 3.09, "Voronoi_volume_A3": 16.0, "from_the_nearest_Ru_site_A": 0.22, "Bader_charge_e": 0.0}, "emptiest_Ru_site_before_it_was_emptied": {"height_A": 4.49, "neighbours_A": {"Al": [2.57, 2.57, 2.57, 2.57, 2.59, 2.59, 2.59, 2.59], "Ru": [2.9, 2.93, 2.98, 2.98, 3.02, 3.06]}, "next_atom_beyond_those_A": 4.16, "Voronoi_volume_A3": 13.2}, "nearest_atom_to_that_site_now_A": 2.52, "Zn_to_that_A": 4.83, "over_the_lowest_form_eV": {"r²SCAN": 0.96}}, {"form": "G", "Zn": {"height_A": 2.44, "neighbours_A": {"Al": [2.55, 2.56, 2.58, 2.58, 2.63, 2.66, 2.67, 2.7], "Ru": [2.68, 2.85, 2.9, 3.0]}, "next_atom_beyond_those_A": 3.62, "Voronoi_volume_A3": 13.7, "from_the_nearest_Ru_site_A": 0.14, "Bader_charge_e": -0.81}, "emptiest_Ru_site_before_it_was_emptied": {"height_A": 2.33, "neighbours_A": {"Al": [2.45, 2.45, 2.46, 2.46, 2.55, 2.55, 2.63, 2.63]}, "next_atom_beyond_those_A": 2.91, "Voronoi_volume_A3": 12.7}, "nearest_atom_to_that_site_now_A": 2.33, "Zn_to_that_A": 3.03, "over_the_lowest_form_eV": {"r²SCAN": 2.15}}, {"form": "H", "Zn": {"height_A": 2.5, "neighbours_A": {"Al": [2.55, 2.55, 2.57, 2.58, 2.64, 2.64, 2.65, 2.65], "Ru": [2.67, 2.93, 2.94, 2.99, 3.04]}, "next_atom_beyond_those_A": 3.66, "Voronoi_volume_A3": 13.4, "from_the_nearest_Ru_site_A": 0.18, "Bader_charge_e": -0.6}, "emptiest_Ru_site_before_it_was_emptied": {"height_A": 1.16, "neighbours_A": {"Al": [2.53, 2.53, 2.59, 2.59, 2.61, 2.61, 2.73, 2.73], "Ru": [2.98, 2.98, 3.1, 3.21, 3.22, 3.22]}, "next_atom_beyond_those_A": 3.55, "Voronoi_volume_A3": 14.3}, "nearest_atom_to_that_site_now_A": 2.44, "Zn_to_that_A": 4.3, "over_the_lowest_form_eV": {"r²SCAN": 2.4}}], "main_hops": [{"hop": 1, "between_forms": ["B", "E"], "atoms_that_move_A": [["Zn", 1.86], ["Ru", 1.71], ["Ru", 1.5]], "Zn_at_the_top": {"height_A": 1.96, "neighbours_A": {"Ru": [2.43, 2.61, 2.86, 2.86, 2.96], "Al": [2.49, 2.53, 2.55, 2.61, 2.61, 2.74]}, "next_atom_beyond_those_A": 3.48, "Voronoi_volume_A3": 13.8, "Bader_charge_e": -0.51, "moment_muB": -0.0}, "top_over_its_two_ends_eV": {"r²SCAN": [1.16, 0.43]}, "top_over_the_lowest_form_eV": {"r²SCAN": 1.35}}, {"hop": 2, "between_forms": ["F", "F"], "atoms_that_move_A": [["Ru", 2.92]], "Ru_at_the_top": {"height_A": 4.44, "neighbours_A": {"Al": [2.37, 2.38, 2.39, 2.44]}, "next_atom_beyond_those_A": 3.17, "Voronoi_volume_A3": 17.7, "Bader_charge_e": -1.51}, "top_over_its_two_ends_eV": {"r²SCAN": [1.44, 1.44]}, "top_over_the_lowest_form_eV": {"r²SCAN": 2.4}}, {"hop": 3, "between_forms": ["C", "D"], "atoms_that_move_A": [["Ru", 3.16], ["Zn", 2.5]], "Zn_at_the_top": {"height_A": 0.6, "neighbours_A": {"Ru": [2.39, 2.41, 2.64, 2.95], "Al": [2.53, 2.54, 2.76, 2.77]}, "next_atom_beyond_those_A": 3.04, "Voronoi_volume_A3": 15.8, "Bader_charge_e": -0.07}, "top_over_its_two_ends_eV": {"r²SCAN": [2.9, 2.9]}, "top_over_the_lowest_form_eV": {"r²SCAN": 3.72}}, {"hop": 4, "between_forms": ["G", "H"], "atoms_that_move_A": [["Ru", 3.11]], "Ru_at_the_top": {"height_A": 1.54, "neighbours_A": {"Al": [2.41, 2.43, 2.46, 2.5]}, "next_atom_beyond_those_A": 3.12, "Voronoi_volume_A3": 17.8}, "top_over_its_two_ends_eV": {"r²SCAN": [2.28, 2.03]}, "top_over_the_lowest_form_eV": {"r²SCAN": 4.43}}], "lowest_route_along_[001]": {"hops_in_a_repeat": 7, "repeat_A": {"[001]": 2.98, "[1-30]": 0.0}, "highest_hop": 2, "migration_barrier_eV": {"r²SCAN": 2.4, "PBEsol": 2.58, "RPBE": 2.33}}, "lowest_route_along_[1-30]": {"hops_in_a_repeat": 18, "repeat_A": {"[001]": 0.0, "[1-30]": 9.43}, "highest_hop": 4, "migration_barrier_eV": {"r²SCAN": 4.43, "PBEsol": 4.25, "RPBE": 4.14}}}], "result": {"in the perfect crystal": {"migration_barrier_eV": {"r²SCAN": 2.31, "PBEsol": 2.43, "RPBE": 2.17}}, "along [001]": {"migration_barrier_eV": {"r²SCAN": 2.4, "PBEsol": 2.58, "RPBE": 2.33}}, "along [1-30]": {"migration_barrier_eV": {"r²SCAN": 4.43, "PBEsol": 4.25, "RPBE": 4.14}}, "segregation_energy_eV_negative_if_bound": {"r²SCAN": -1.37, "PBEsol": -1.44, "RPBE": -1.41}, "easiest_top_over_the_lowest_state_in_the_perfect_crystal_eV": {"r²SCAN": 1.03, "PBEsol": 1.14, "RPBE": 0.91}, "easiest_direction_less_the_perfect_crystal_eV": {"r²SCAN": 0.09, "PBEsol": 0.15, "RPBE": 0.16}, "agreement": "The methods agree on the sign. In r²SCAN, PBEsol and RPBE the migration barrier is higher along the boundary. They span 0.07 eV, or 44% of the largest.", "with_the_segregation_energy_counted": {"about": "That difference plus the segregation energy is the change in the activation energy of the flux that this defect carries, while it's dilute and in equilibrium with the perfect crystal. A strongly bound one soon fills its sites, and then gains less. Another defect may carry more.", "easiest_direction_less_the_perfect_crystal_eV": {"r²SCAN": -1.28, "PBEsol": -1.29, "RPBE": -1.26}, "agreement": "The methods agree on the sign. In r²SCAN, PBEsol and RPBE that flux has a lower activation energy along the boundary. They span 0.03 eV, or 2% of the largest."}, "log10_rates": {"about": "The common logarithm of (kT/h) exp(−E/kT), per second, with that migration barrier as E. The prefactor is assumed, and entropies and correlation are left out, so it may be off by a few powers of ten. It's for a defect that is already there.", "at_100_C": {"easiest direction": {"r²SCAN": -19.5, "PBEsol": -22.0, "RPBE": -18.6, "spread": 3.4}, "perfect crystal": {"r²SCAN": -18.3, "PBEsol": -19.9, "RPBE": -16.4, "spread": 3.5}}, "at_400_C": {"easiest direction": {"r²SCAN": -4.8, "PBEsol": -6.2, "RPBE": -4.3, "spread": 1.9}, "perfect crystal": {"r²SCAN": -4.1, "PBEsol": -5.0, "RPBE": -3.1, "spread": 1.9}}}}, "structures": {"of": "Zn in place of Ru, with one Ru vacancy, at the boundary, relaxed in r²SCAN", "cell_A": [[8.9491, 0.0, 0.0], [0.0, 9.4332, 0.0], [0.0, 0.0, 25.0331]], "boundary_at_z_A": 12.52, "symbols": "Al Al Al Al Al Al Al Al Al Al Al Al Ru Ru Ru Ru Ru Ru Ru Ru Ru Ru Ru Ru Al Al Al Al Al Al Al Al Al Al Al Al Al Al Al Al Al Al Al Al Al Al Al Al Al Al Al Al Al Al Al Al Al Al Al Al Al Al Al Al Al Al Al Al Al Al Al Al Al Al Al Al Al Al Al Al Al Al Al Al Al Al Al Al Al Al Ru Ru Ru Ru Ru Ru Ru Ru Ru Ru Ru Ru Ru Ru Ru Ru Ru Ru Ru Ru Ru Ru Ru Ru Ru Ru Ru Ru Ru Ru Ru Ru Ru Ru Ru Ru Ru Ru Ru Ru Ru Ru Ru Ru Ru Ru Ru Ru Ru Ru Ru Ru Ru Ru Ru Ru Ru Ru Ru Ru Ru Ru Ru Ru Zn", "lowest_form_A": [[0.0, 4.1, 0.86], [0.0, 0.98, 1.96], [0.0, 8.63, 23.53], [0.0, 1.79, 24.47], [2.98, 4.1, 0.86], [2.98, 0.98, 1.96], [2.98, 8.63, 23.53], [2.98, 1.79, 24.47], [5.97, 4.1, 0.86], [5.97, 0.98, 1.96], [5.97, 8.63, 23.53], [5.97, 1.79, 24.47], [1.49, 8.68, 0.61], [1.49, 5.92, 1.69], [1.49, 3.82, 23.87], [0.0, 6.54, 24.73], [4.47, 8.68, 0.61], [4.47, 5.92, 1.69], [4.47, 3.82, 23.87], [2.98, 6.54, 24.73], [7.46, 8.68, 0.61], [7.46, 5.92, 1.69], [7.46, 3.82, 23.87], [5.97, 6.54, 24.73], [0.0, 7.76, 2.64], [-0.0, 4.84, 3.63], [0.0, 2.06, 4.54], [-0.0, 8.6, 5.56], [-0.02, 5.84, 6.41], [-0.0, 2.97, 7.42], [-0.01, 0.2, 8.34], [-0.02, 6.7, 9.34], [0.09, 4.0, 10.14], [0.08, 1.03, 11.12], [-0.01, 7.79, 11.99], [-0.01, 5.26, 13.3], [-0.0, 8.35, 14.52], [0.0, 1.58, 15.02], [0.02, 4.57, 16.13], [-0.0, 7.34, 17.06], [0.01, 0.83, 18.07], [0.0, 3.58, 18.86], [0.01, 6.5, 19.89], [0.0, 9.29, 20.81], [0.0, 2.81, 21.81], [0.0, 5.47, 22.52], [2.98, 7.76, 2.64], [2.98, 4.84, 3.63], [2.98, 2.06, 4.55], [2.98, 8.6, 5.56], [2.98, 5.84, 6.4], [2.98, 2.97, 7.39], [2.98, 0.17, 8.31], [2.98, 6.72, 9.32], [2.99, 4.04, 10.06], [2.99, 0.88, 11.02], [2.99, 7.8, 11.98], [2.98, 5.31, 13.33], [2.99, 8.34, 14.52], [2.99, 1.59, 15.04], [2.98, 4.51, 16.04], [2.98, 7.33, 17.05], [2.98, 0.83, 18.07], [2.98, 3.58, 18.86], [2.98, 6.5, 19.9], [2.98, 9.29, 20.81], [2.98, 2.81, 21.81], [2.98, 5.47, 22.52], [5.97, 7.76, 2.64], [5.97, 4.84, 3.63], [5.97, 2.06, 4.54], [5.97, 8.6, 5.56], [5.98, 5.84, 6.41], [5.97, 2.97, 7.42], [5.98, 0.2, 8.34], [5.99, 6.7, 9.34], [5.88, 4.0, 10.14], [5.89, 1.03, 11.13], [5.98, 7.79, 11.99], [5.98, 5.26, 13.3], [5.98, 8.35, 14.52], [5.97, 1.58, 15.01], [5.95, 4.57, 16.13], [5.97, 7.33, 17.06], [5.96, 0.83, 18.07], [5.96, 3.58, 18.86], [5.96, 6.5, 19.89], [5.97, 9.29, 20.81], [5.97, 2.81, 21.81], [5.97, 5.47, 22.52], [1.49, 2.97, 2.56], [1.49, 0.12, 3.7], [1.49, 6.74, 4.51], [1.49, 3.92, 5.51], [1.49, 1.1, 6.44], [1.48, 7.69, 7.43], [1.49, 4.91, 8.27], [1.52, 2.07, 9.33], [1.48, 8.59, 10.18], [1.52, 5.77, 11.34], [1.52, 0.41, 13.12], [1.46, 3.44, 14.14], [1.49, 6.38, 15.04], [1.49, 9.27, 16.22], [1.5, 2.64, 16.95], [1.51, 5.49, 17.98], [1.49, 8.34, 18.94], [1.49, 1.77, 19.92], [1.49, 4.58, 20.74], [1.49, 7.43, 21.87], [1.49, 0.94, 22.7], [4.47, 2.97, 2.56], [4.47, 0.12, 3.7], [4.48, 6.74, 4.51], [4.48, 3.92, 5.51], [4.48, 1.1, 6.44], [4.49, 7.68, 7.43], [4.48, 4.91, 8.27], [4.45, 2.07, 9.33], [4.5, 8.59, 10.18], [4.45, 5.77, 11.34], [2.98, 2.93, 12.24], [4.45, 0.41, 13.11], [4.48, 6.38, 15.04], [4.48, 9.27, 16.22], [4.47, 2.64, 16.95], [4.46, 5.49, 17.97], [4.47, 8.34, 18.95], [4.48, 1.77, 19.92], [4.47, 4.58, 20.74], [4.47, 7.43, 21.87], [4.47, 0.94, 22.7], [7.46, 2.97, 2.56], [7.46, 0.12, 3.7], [7.46, 6.75, 4.51], [7.46, 3.91, 5.51], [7.46, 1.1, 6.45], [7.46, 7.7, 7.44], [7.46, 4.88, 8.32], [7.46, 2.11, 9.44], [7.46, 8.64, 10.22], [7.46, 5.7, 11.33], [4.51, 3.44, 14.13], [7.46, 0.42, 13.09], [7.46, 3.53, 14.34], [7.46, 6.4, 15.05], [7.46, 9.29, 16.22], [7.46, 2.63, 16.97], [7.46, 5.49, 17.99], [7.46, 8.34, 18.95], [7.46, 1.77, 19.92], [7.46, 4.58, 20.74], [7.46, 7.43, 21.86], [7.46, 0.94, 22.7], [-1.49, 2.94, 12.0]], "top_of_the_easiest_route_A": [[0.0, 4.1, 0.86], [0.0, 0.98, 1.96], [0.0, 8.63, 23.53], [0.0, 1.79, 24.47], [2.98, 4.1, 0.86], [2.98, 0.98, 1.96], [2.98, 8.63, 23.53], [2.98, 1.79, 24.47], [5.97, 4.1, 0.86], [5.97, 0.98, 1.96], [5.97, 8.63, 23.53], [5.97, 1.79, 24.47], [1.49, 8.68, 0.61], [1.49, 5.92, 1.69], [1.49, 3.82, 23.87], [0.0, 6.54, 24.73], [4.47, 8.68, 0.61], [4.47, 5.92, 1.69], [4.47, 3.82, 23.87], [2.98, 6.54, 24.73], [7.46, 8.68, 0.61], [7.46, 5.92, 1.69], [7.46, 3.82, 23.87], [5.97, 6.54, 24.73], [0.0, 7.76, 2.63], [0.0, 4.82, 3.62], [0.0, 2.04, 4.54], [0.0, 8.57, 5.55], [0.0, 5.82, 6.36], [0.0, 2.92, 7.39], [0.0, 0.14, 8.3], [0.0, 6.65, 9.31], [0.0, 3.98, 10.02], [0.0, 0.83, 10.99], [0.0, 7.72, 11.97], [0.0, 5.35, 13.34], [0.0, 8.38, 14.48], [0.0, 1.55, 14.78], [0.0, 4.81, 15.99], [0.0, 7.41, 17.07], [0.0, 0.6, 18.18], [-0.0, 3.72, 19.1], [0.0, 6.5, 19.93], [0.0, 9.27, 20.84], [0.0, 2.83, 21.83], [0.0, 5.48, 22.54], [2.98, 7.76, 2.63], [2.98, 4.82, 3.62], [2.98, 2.04, 4.54], [2.98, 8.57, 5.55], [2.98, 5.82, 6.36], [2.99, 2.92, 7.39], [2.99, 0.14, 8.31], [2.99, 6.65, 9.3], [2.98, 4.0, 9.99], [2.99, 0.85, 11.02], [2.97, 7.7, 11.99], [3.01, 5.31, 13.38], [3.04, 8.45, 14.51], [2.91, 1.66, 15.14], [2.92, 4.56, 16.15], [2.98, 7.38, 17.06], [2.93, 0.86, 18.07], [2.95, 3.61, 18.87], [3.01, 6.49, 19.9], [2.99, 9.32, 20.82], [2.99, 2.8, 21.8], [3.01, 5.48, 22.54], [5.96, 7.76, 2.63], [5.97, 4.82, 3.62], [5.96, 2.04, 4.54], [5.97, 8.57, 5.55], [5.97, 5.82, 6.36], [5.96, 2.92, 7.39], [5.96, 0.14, 8.31], [5.96, 6.65, 9.29], [5.97, 4.0, 9.99], [5.96, 0.85, 11.02], [5.99, 7.7, 11.99], [5.94, 5.31, 13.38], [5.91, 8.45, 14.51], [6.04, 1.66, 15.14], [6.03, 4.56, 16.15], [5.97, 7.38, 17.06], [6.02, 0.86, 18.07], [6.0, 3.61, 18.87], [5.94, 6.49, 19.9], [5.96, 9.32, 20.82], [5.96, 2.8, 21.8], [5.94, 5.48, 22.54], [1.49, 2.96, 2.54], [1.49, 0.11, 3.69], [1.49, 6.73, 4.48], [1.49, 3.89, 5.49], [1.5, 1.06, 6.43], [1.49, 7.65, 7.41], [1.49, 4.86, 8.24], [1.5, 2.02, 9.34], [1.5, 8.52, 10.18], [1.51, 5.67, 11.33], [1.54, 0.44, 13.06], [1.5, 3.52, 14.25], [1.52, 6.5, 15.04], [1.45, 9.36, 16.2], [1.46, 5.5, 17.97], [1.52, 8.3, 18.98], [1.45, 1.78, 19.89], [1.52, 4.6, 20.8], [1.5, 7.43, 21.88], [1.49, 0.95, 22.69], [4.47, 2.96, 2.54], [4.47, 0.11, 3.69], [4.47, 6.73, 4.49], [4.47, 3.89, 5.49], [4.48, 1.07, 6.44], [4.47, 7.65, 7.41], [4.48, 4.86, 8.23], [4.48, 2.05, 9.41], [4.48, 8.51, 10.2], [4.48, 5.63, 11.35], [3.17, 2.98, 12.2], [4.48, 0.78, 13.15], [4.47, 3.47, 14.36], [4.47, 6.45, 15.08], [4.47, 9.37, 16.25], [4.47, 2.67, 17.03], [4.47, 5.49, 17.98], [4.47, 8.37, 18.94], [4.47, 1.8, 19.88], [4.47, 4.57, 20.76], [4.47, 7.44, 21.86], [4.47, 0.95, 22.7], [7.46, 2.96, 2.54], [7.46, 0.11, 3.69], [7.46, 6.73, 4.48], [7.46, 3.89, 5.49], [7.46, 1.07, 6.43], [7.46, 7.65, 7.4], [7.46, 4.86, 8.24], [7.46, 2.02, 9.34], [7.45, 8.52, 10.17], [7.44, 5.67, 11.33], [5.77, 2.98, 12.2], [7.42, 0.44, 13.05], [7.45, 3.52, 14.26], [7.43, 6.5, 15.04], [7.5, 9.36, 16.2], [8.94, 2.65, 16.96], [7.49, 5.5, 17.97], [7.42, 8.3, 18.98], [7.5, 1.78, 19.9], [7.43, 4.6, 20.8], [7.45, 7.43, 21.88], [7.46, 0.95, 22.69], [-0.0, 2.85, 12.33]]}, "notes_on_the_results": {"doubts": ["For Zn in place of Ru, with one Ru vacancy, at the boundary: in this narrow cell it can travel through its periodic image, by a closed row of displaced atoms or by leaving a part of itself behind, which is no lone defect's route. Such forms, and the hops whose proposed paths do so, were set aside. ", "For Zn in place of Ru, with one Ru vacancy, at the boundary: its route along [1-30] passes a form with an atom on another element's site, and such routes weren't sought systematically."]}, "run_times": ["search for forms and paths on the learned potential PET-MAD, 4 runs (155 atoms): 37 to 5,207 s each on 16 vCPUs (AMD EPYC, AMD EPYC 9755, Intel Xeon).", "r²SCAN relaxations of forms, paths and saddles in the DFT code, 29 runs (155 atoms): 11 to 194 s each on one H100.", "force constants on the learned potential PET-MAD, from which DFT's optimiser starts, 24 runs (155 atoms): 41 to 559 s each on 8 vCPUs (AMD EPYC, AMD EPYC 9755, Intel Xeon).", "search for forms and paths on the learned potential PET-MAD, 26 runs (127 to 155 atoms): 2 to 1,862 s each on 8 vCPUs (AMD EPYC, AMD EPYC 9755, Intel Xeon).", "r²SCAN single point, with a search for lower electronic states, in the DFT code, 18 runs (127 to 155 atoms): 32 to 70 s each on one H100.", "PBEsol stresses of the perfect crystal, for its lattice, in the DFT code (2 atoms): 5 s on 16 vCPUs (AMD EPYC).", "PBEsol single point, with a search for lower electronic states, in the DFT code, 6 runs (127 to 155 atoms): 18 to 23 s each on one H100.", "RPBE stresses of the perfect crystal, for its lattice, in the DFT code (2 atoms): 5 s on 16 vCPUs (AMD EPYC).", "RPBE single point, with a search for lower electronic states, in the DFT code, 6 runs (127 to 155 atoms): 19 to 25 s each on one H100.", "r²SCAN single point, with a search for lower electronic states, in the DFT code, 2 runs (128 to 156 atoms): 28 to 42 s each on one H200.", "PBEsol single point, with a search for lower electronic states, in the DFT code, 2 runs (128 to 156 atoms): 17 to 23 s each on one H200.", "RPBE single point, with a search for lower electronic states, in the DFT code, 2 runs (128 to 156 atoms): 17 to 27 s each on one H200.", "r²SCAN relaxations of forms, paths and saddles in the DFT code, 10 runs (127 atoms): 148 to 738 s each on 8 vCPUs (AMD EPYC 9755)."]}